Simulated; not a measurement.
{"formula": "In4Sb3Se", "space_group": "I-42m", "property": "surface energy and work function", "of": {"face": "(0 0 1)", "terminations": ["2 Sb, with 2 In at 1.64 Å beneath it as cut", "2 In, with SbSe at 1.59 Å beneath it as cut"]}, "method": {"name": "r²SCAN+rVV10 on a slab", "program": "dft", "known_error": "In our r²SCAN tests, work functions were 0.2 eV too low on average and up to 0.7 (37 faces of 16 crystals), and five elements' mean surface energies within 21% of measurement; compounds' are untested."}, "notes": ["The surface stress is rough: in our test on one face of a metal, it went from 0.8 to 1.9 N/m with the mesh and the thickness.", "The cut breaks 9.4 In–Sb (2.84 Å) bonds per nm², for the two new faces together.", "The slab's two sides differ, so its energy and stress are their means, and any pair of numbers is in the order of the terminations.", "The slab is bare and stoichiometric. A learned potential (PET-OMat) chose its cut and starting positions, from which r²SCAN+rVV10 relaxed it, with its middle held. A reconstruction may have been missed, and no other thickness was tried.", "The values leave out spin–orbit coupling."], "caution": "Some of these results are doubtful; see the notes after them.", "structure": {"cell": {"a": 6.535, "c": 12.913}, "sites": [["In", "8i", 0.2453, 0.2453, 0.3772], ["Sb", "2a", 0, 0, 0], ["Sb", "4d", 0, 0.5, 0.25], ["Se", "2b", 0, 0, 0.5]], "relaxed_in": "r²SCAN+rVV10", "starting_structure": "a calculated one from the Alexandria database", "slab": {"atoms": 16, "thickness_A": 12.9, "surface_cell": {"a": 6.53, "b": 6.53, "gamma": 90.0}}}, "values": {"mean_surface_energy_J_per_m2": 0.47, "work_function_eV": null, "mean_tensile_surface_stress_averaged_over_directions_N_per_m": 1.6, "outer_atoms_move_out_from_slab_middle_A": [{"Sb": 0.01}, {"In": {"least": -0.61, "greatest": 0.42}}]}, "ground_state": {"method": "r²SCAN+rVV10", "program": "dft", "energy_above_hull_meV_per_atom": 103, "magnetic_order": "none"}, "notes_on_the_results": {"notes": ["The crystal has next to no gap, but the slab has one of 0.43 eV, and its Fermi level is taken at the middle of that. So its levels are unreliable, and aren't given as values.", "Relaxing forms new Sb–Sb bonds of 2.94 Å.", "It moves In atoms by up to 1.5 Å, so the values are of a face that has rearranged, and may no longer end as it was cut.", "Another cut of this face gives 0.51 J/m², as the mean of its two sides."]}, "run_times": {"this_property": ["The learned potential PET-OMat, first guess at the structure, which DFT may not use (8 atoms): 10 s on 4 vCPUs (AMD EPYC).", "The learned potential PET-OMat, screening and relaxations of candidate slabs, 4 runs (at most 112 atoms): from 35 s (1 face) to 3.5 min (13 faces) on 16 vCPUs, summing to 6.5 min.", "r²SCAN+rVV10 relaxation in a fixed cell, 6 runs (cell with vacuum): from 42 s (16 atoms, 36 k-points, 6 steps) to 3.4 min (32 atoms, 18 k-points, 20 steps) on 16 vCPUs (AMD EPYC), summing to 10 min.", "r²SCAN+rVV10 single point, 8 runs: from 29 s (8 atoms, 891 k-points) to 2.0 min (48 atoms, 36 k-points, cell with vacuum) on 16 vCPUs, summing to 8.7 min.", "r²SCAN+rVV10 single point, 3 runs: from 32 s (8 atoms, 735 k-points) to 66 s (16 atoms, 432 k-points) on 16 vCPUs (AMD EPYC), summing to 2.3 min.", "r²SCAN+rVV10 single point with band energies (16 atoms, 81 k-points, bands at 20 k-points, cell with vacuum): 51 s on 16 vCPUs (AMD EPYC).", "Together these used 7.5 vCPU-hours.", "These runs were for 6 cuts of its faces together."]}}